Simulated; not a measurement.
{"step": "HCl* → Cl* + H*", "face": "η₂-CuAl(001)", "about": "Part of a network of reactions for the thermal atomic layer deposition of CuAl on itself. The slab was cut from the crystal at rev-vdW-DF2's lattice (a = 12.064, b = 4.085, c = 6.914 Å), and is 11.3 Å thick, with its lowest 70% of atoms held and Al and Cu outermost. That cell is monoclinic, with β = 124.9°. In rev-vdW-DF2 it had the lowest surface energy of 43 endings of 6 low-index faces that aren't polar, each in its smallest cell, at chemical potentials midway between those of the film's equilibria with its two neighbouring solids. In rev-vdW-DF2's tests of this slab with Cl, CO and an adatom, a finer k-mesh than the energies' moved an energy of adsorption by up to 0.02 eV (1.6%), a wider cell (where the site was the same) by 0.01 eV (1.1%), and more held layers by 0.05 eV (3.6%), where the percentages are of those energies' mean size. The film is taken to be this form of the crystal, though it may grow in another, or be amorphous.", "method": "Plane-wave PAW DFT in our DFT code. rev-vdW-DF2 made the structures and vibrations, from starts that learned potentials proposed, and r²SCAN+rVV10, optB88-vdW and RPBE are single points on those structures. optB88-vdW is close kin to rev-vdW-DF2, so their agreement shows little, and RPBE has no dispersion, so it binds large fragments too weakly. A star marks what is adsorbed. Each fragment is alone in its cell on a clean face, where a film that grows is crowded and rough. Energies are electronic, with no zero-point energy unless they say so. The slab is Al60Cu55, with its lowest 80 atoms held, in a cell of 1.23 nm² by 27.5 Å, with a dipole correction. Its k-mesh is 2×2 shifted for structures and 3×3 shifted for energies, which are extrapolated from a Gaussian smearing of 0.2 eV. Each energy had a search for lower electronic states. rev-vdW-DF2's also tested for a magnet, and the other methods have spin only where it found one. Wavenumbers are with the slab held still, so by the reduced mass the stretch of a bond to one of its atoms is too low, by up to about half where that atom is much the lighter. Reactants and products are each at their lowest found, and apart, from runs that aren't among those timed here. Free molecules and solids were relaxed in rev-vdW-DF2 too, in cells and meshes of their own, and each method has one cutoff for them and the slab. Atoms count as bonded within 1.22 times the sum of their covalent radii plus 0.1 Å, and hollows of different stacking aren't told apart.", "search": "The learned potential PET-MAD began 18 scans and 40 guesses with the bonds half made, and refined the lowest, which it also tried at 24 other places. Another learned potential climbed from 32 copies of the lowest tops. DFT tried 2 of the lowest paths, and a lower one may exist. Moves between sites and conformers are taken to be faster than the step. One calculator jumped between all these structures, which is the likely cause of any warning on its trajectory's energy.", "known_errors": ["Against 15 barriers of small molecules on Ru, Rh, Ir and NiAl, derived from measurements (three are those of functionals that match molecular beams, one of them RPBE), the mean absolute error was 0.41 eV (46% of the mean size) in rev-vdW-DF2, 0.50 (55%) in r²SCAN+rVV10, 0.35 (39%) in optB88-vdW and 0.16 (18%) in RPBE. On average rev-vdW-DF2 put the 7 from the gas 0.56 eV (77%) too low, the 5 splittings on the surface 0.29 eV (31%) too low and the 3 recombinations 0.28 eV (22%) too high. In rev-vdW-DF2, 29 differences between them of over 0.2 eV (0.87 on average) were 58% off, and 86% had the right sign. So rev-vdW-DF2 missed our pass mark (0.2 eV and 25%, with differences under 50% off and 85% right in sign). RPBE met it. Trends between faces are barely tested. No measured case had a halogen, a precursor or a large ligand, or was on Mo or a silicide.", "A random 162 steps were searched again on PET-MAD alone, about three times as hard and from another seed. In rev-vdW-DF2 its top was over 0.1 eV lower (about 14% of a typical barrier) in 24, and that much higher in 11. Only 10 of the lower ones were converged saddles that lead to the products, and those were at most 0.5 eV lower.", "As a test of the program alone, VASP made r²SCAN+rVV10 single points on the same structures for 1099 steps of smaller fragments without spin. Its barriers differed from our DFT code's by a mean 0.004 eV (0.6% of their mean size), and by at most 0.03."], "outcome": "The top is a saddle that was converged on DFT's forces, with a negative curvature along its mode. DFT relaxations from its two sides gave the structures before and after it. Those could stop at 0.05 eV/Å, so either may be a shelf and no true minimum.", "top_above_the_reactants_eV": {"rev-vdW-DF2": 0.04, "r²SCAN+rVV10": 0.04, "optB88-vdW": 0.05, "RPBE": 0.05, "range": "0.01 eV, of values near zero (0.01 eV without RPBE)"}, "top_above_the_free_molecule_eV": {"rev-vdW-DF2": -0.29, "r²SCAN+rVV10": -0.3, "optB88-vdW": -0.3, "RPBE": 0.07, "range": "0.37 eV, 154% of their mean size (0.01 eV without RPBE)", "signs": "differ, but only by RPBE's"}, "reaction_energy_eV": {"rev-vdW-DF2": -1.66, "r²SCAN+rVV10": -1.69, "optB88-vdW": -1.81, "RPBE": -1.66, "range": "0.15 eV, 9% of their mean size (0.15 eV without RPBE)", "signs": "agree"}, "rates": {"about": "By transition-state theory, at kT/h over the highest in free energy of the top and the two sides, with no tunnelling, diffusion or count of equivalent paths. Where two fragments meet, a constant is per site, and is to be multiplied by both coverages. The adsorbate's atoms vibrate harmonically on a rigid slab, with imaginary modes and those under 50 cm⁻¹ raised to that, which understates the entropy of what is loosely bound.", "°C": [200, 300, 400], "forward": {"rev-vdW-DF2_zero_point_change_to_the_top_eV": -0.06, "rev-vdW-DF2_prefactor_over_the_top_at_300_°C_per_s": "1.2e+12", "log10_rate_constant_per_s": {"rev-vdW-DF2": [12.4, 12.3, 12.3], "r²SCAN+rVV10": [12.3, 12.3, 12.3], "optB88-vdW": [12.2, 12.2, 12.2], "RPBE": [12.2, 12.2, 12.2], "range": [0.2, 0.1, 0.1], "range_without_RPBE": [0.2, 0.1, 0.1]}}, "backward": {"rev-vdW-DF2_zero_point_change_to_the_top_eV": -0.07, "rev-vdW-DF2_prefactor_over_the_top_at_300_°C_per_s": "4.1e+12", "log10_rate_constant_per_s": {"rev-vdW-DF2": [-4.7, -1.6, 0.5], "r²SCAN+rVV10": [-5.1, -2.0, 0.2], "optB88-vdW": [-6.5, -3.1, -0.8], "RPBE": [-4.9, -1.8, 0.4], "range": [1.8, 1.5, 1.3], "range_without_RPBE": [1.8, 1.5, 1.3]}}, "from_the_gas": {"about": "Of an ideal gas that is trapped at every collision, and then either leaves or takes this step, on 15 sites a nm².", "collisions_per_site_and_s_at_10_Pa": [13000.0, 12000.0, 11000.0], "log10_chance_per_collision": {"rev-vdW-DF2": [0.0, -0.1, -0.1], "r²SCAN+rVV10": [0.0, -0.1, -0.1], "optB88-vdW": [0.0, -0.1, -0.1], "RPBE": [-2.6, -2.4, -2.3], "range": [2.6, 2.3, 2.2], "range_without_RPBE": [0.0, 0.0, 0.0]}}}, "in_rev-vdW-DF2": {"apart": {"HCl*": "Cl to 1 Al", "Cl*": "Cl to 1 Al", "H*": "H to 1 Al"}, "along_the_path": {"before": {"eV_against_the_top_on_the_structures_mesh": -0.01, "parting_Cl1–H2_Å": 1.36, "bonded": "Cl to 1 Al"}, "top": {"eV_against_the_top_on_the_structures_mesh": 0.0, "parting_Cl1–H2_Å": 1.47, "bonded": "Cl to 1 Al"}, "after": {"eV_against_the_top_on_the_structures_mesh": -1.31, "parting_Cl1–H2_Å": 3.25, "bonded": "Cl to 1 Al; H to 1 Al and 1 Cu"}}, "at_the_top": {"bonds_to_the_slab_Å": {"Cl1–Al(s)": [2.56]}, "own_bonds_Å": {"Cl1–H2": 1.47}, "bader_charge_e": -0.33, "bader_charges_e": {"Cl1": -0.53, "H2": 0.2}, "work_function_eV": {"clean": 4.09, "with_it": 4.17}, "largest_move_of_a_slab_atom_Å": 0.15, "wavenumbers_cm-1": "134i 62 91 402 526 801", "structure_Å": "Cl1 0.00 0.00 2.22; H2 0.56 0.97 1.28; Al(s) -0.77 -1.28 0.14"}}, "notes": ["No barrier was sought between the gas and its adsorbed state."], "run_times": ["a search for a fragment's poses with the learned potential PET-MAD (117 atoms): 145 s on 16 vCPUs (AMD EPYC).", "a search for a step's saddles with the learned potential PET-MAD (117 atoms): 1,293 s on 16 vCPUs (AMD EPYC).", "rev-vdW-DF2 search for a saddle and its ends in our DFT code, with the learned potential PET-MAD choosing the steps (117 atoms): 647 s on 16 vCPUs (AMD EPYC).", "rev-vdW-DF2 relaxation of a slab in our DFT code (115 atoms): 109 s on 16 vCPUs (Intel Xeon).", "rev-vdW-DF2 single point on a slab in our DFT code, with a search for lower electronic states, 3 runs (115 to 117 atoms): 61 to 696 s each on 16 vCPUs (AMD EPYC, Intel Xeon).", "r²SCAN+rVV10 single point on a slab in our DFT code, with a search for lower electronic states, 2 runs (115 to 117 atoms): 171 to 325 s each on 16 vCPUs (AMD EPYC, Intel Xeon).", "optB88-vdW single point on a slab in our DFT code, with a search for lower electronic states, 2 runs (115 to 117 atoms): 154 to 266 s each on 16 vCPUs (Intel Xeon).", "RPBE single point on a slab in our DFT code, with a search for lower electronic states, 2 runs (115 to 117 atoms): 43 to 49 s each on 16 vCPUs (AMD EPYC).", "searches for saddles and their ends with a learned potential, and not DFT (117 atoms): 21 s on one shared H100.", "rev-vdW-DF2 force constants of an adsorbate by finite differences in our DFT code (117 atoms): 331 s on 16 vCPUs (AMD EPYC)."]}